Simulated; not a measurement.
{"formula": "Tl4Br3Cl", "space_group": "P2/c", "property": "relaxed structure and formation energy", "method": {"name": "r²SCAN+rVV10", "program": "our DFT code"}, "notes": ["A learned potential took the relaxation's first steps, and DFT finished it. No distortion of lower symmetry was looked for, except any that an order of spins or orbitals brings, so the crystal may be unstable against one.", "The values with spin–orbit coupling rest on a further run, with no atom moved. All the others leave it out. In our tests on six compounds, our DFT code and VASP differed by 0.01 eV per atom on average in the coupling's effect on the formation energy.", "The hull is built from a list of measured and predicted phases of these elements, in the same method. Most of those were relaxed by a learned potential and then loosely by DFT, which in a few left the potential's cell as it was.", "Without spin–orbit coupling, which lowers free atoms of Tl, Pb, Bi and Po, the cohesive energy is too high.", "A label such as Tl1 counts that element's sites, in the structure's order.", "The formation energy is relative to hcp Tl, solid Br₂ and Cl₂ molecules.", "Without spin–orbit coupling, the gap in r²SCAN+rVV10 of a halide of Tl or Pb is typically about 10% too narrow.", "With spin–orbit coupling a gap in r²SCAN+rVV10 is usually too narrow, so it needn't be nearer the real one than the gap without."], "values": {"formation_energy_eV_per_atom": -0.982, "energy_above_hull_meV_per_atom": 37, "cohesive_energy_eV_per_atom": 2.88, "band_gap_eV": 2.33, "gap_is_direct": true, "least_direct_gap_eV": 2.33, "density_g_per_cm3": 6.48, "volume_Å3_per_atom": 35.01, "magnetic_order": "none", "formation_energy_with_spin_orbit_eV_per_atom": -0.897, "band_gap_with_spin_orbit_eV": 2.09, "least_direct_gap_with_spin_orbit_eV": 2.09, "dimensions_of_bonding": 3, "is_polar": false, "nearest_neighbours_Å": {"Tl–Cl": 3.2, "Tl–Br": 3.26}, "neighbours": {"Tl1": "1 Cl at 3.23 Å and 5 Br at 3.26 to 3.33 Å [TlClBr₅ octahedron]", "Tl2": "2 Cl at 3.20 Å and 4 Br at 3.26 to 3.35 Å [TlCl₂Br₄ octahedron]", "Br1": "6 Tl (2 at 3.26, 2 at 3.33 and 2 at 3.34 Å)", "Br2": "6 Tl (2 at 3.26, 2 at 3.27 and 2 at 3.35 Å)", "Br3": "6 Tl (4 at 3.28 and 2 at 3.29 Å)", "Cl": "6 Tl (4 at 3.20 and 2 at 3.23 Å)"}, "lowest_mixture_of_other_formulas": [{"formula": "TlBr", "space_group": "Pm-3m", "share_of_atoms": 0.75, "formation_energy_eV_per_atom": -0.954, "structure_is_from": "the Materials Project"}, {"formula": "TlCl", "space_group": "Pm-3m", "share_of_atoms": 0.25, "formation_energy_eV_per_atom": -1.214, "structure_is_from": "the Materials Project"}], "energy_above_that_mixture_meV_per_atom": 37}, "structure": {"cell": {"a": 8.01, "b": 9.255, "c": 8.015, "beta": 109.46}, "sites": [["Tl", "4g", 0.2538, 0.1333, 0.0065], ["Tl", "4g", 0.2594, 0.3768, 0.4978], ["Br", "2e", 0, 0.1198, 0.25], ["Br", "2e", 0, 0.6218, 0.25], ["Br", "2f", 0.5, 0.8775, 0.25], ["Cl", "2f", 0.5, 0.3815, 0.25]], "relaxed_in": "r²SCAN+rVV10", "before_relaxation": {"source": "a calculated one from the Alexandria database", "space_group": "P2/c", "cell": {"a": 8.192, "b": 9.456, "c": 8.191, "beta": 109.44}, "sites": [["Tl", "4g", 0.2528, 0.1291, 0.0058], ["Tl", "4g", 0.2586, 0.3801, 0.4981], ["Br", "2e", 0, 0.1268, 0.25], ["Br", "2e", 0, 0.6253, 0.25], ["Br", "2f", 0.5, 0.8732, 0.25], ["Cl", "2f", 0.5, 0.3751, 0.25]]}}, "notes_on_the_results": {"notes": ["Through its 5 Br and 1 Cl, Tl1 shares edges with 12 Tl, and corners with 6 Tl (Tl–Cl/Br–Tl 176 to 178°). Through its 4 Br and 2 Cl, Tl2 shares edges with 12 Tl, and corners with 6 Tl (Tl–Cl/Br–Tl 178 to 180°).", "Another structure of this formula, one from the Materials Project in space group P4/mmm, lies 35 meV per atom below the crystal. That structure has a formation energy of −1.017 eV per atom and 29.9 Å³ per atom, and is listed with 8 atoms in its primitive cell. On its own mesh of k-points, that structure's gap is 2.2 eV in r²SCAN+rVV10.", "The relaxed crystal is itself among the listed phases, one from Alexandria.", "No moments survive from a start with parallel spins.", "The band gap is direct, at Γ."], "on_the_method": {"known_error": "On compounds with a large volume per atom in our tests, it missed measured formation enthalpies by 0.06 eV per atom and volumes by 1.7% on average. Its competing phases and elements may have used any of our builds. Put on one zero, their energies agreed within 0.13 meV per atom in nine of ten, but about one magnetic run in fifty ended in another state."}}, "run_times": {"relaxation_and_ground_state": ["The learned potential PET-MAD, first guess at the structure, which DFT may not use (16 atoms): 11 s on 4 vCPUs (AMD EPYC).", "Our DFT code, r²SCAN+rVV10 single point, 2 runs (16 atoms, 16 k-points): 14 s and 16 s (spin-polarised) on 4 vCPUs (Intel Xeon).", "Our DFT code, r²SCAN+rVV10 relaxation, 2 runs (16 atoms): 15 s (72 k-points, 8 steps) and 32 s (16 k-points, 10 steps) on 16 vCPUs.", "Our DFT code, r²SCAN+rVV10 single point with band energies, 3 runs (16 atoms, 16 k-points): from 6 s (bands at 30 k-points) to 19 s (bands at 95 k-points) on 16 vCPUs, summing to 37 s.", "Our DFT code, r²SCAN+rVV10+SOC single point with band energies, 2 runs (16 atoms, 16 k-points): 17 s (with a search for the band edges over many further k-points) and 25 s (bands at 12 k-points) on 16 vCPUs (Intel Xeon).", "Together these used 36 vCPU-minutes."]}}